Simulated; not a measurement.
{"formula": "MgSn3Br2Cl6", "space_group": "C2/m", "property": "electric field gradients and quadrupole couplings", "method": {"name": "r²SCAN+rVV10", "program": "dft", "known_error": "In our tests on 74 crystals, 83 quadrupole couplings of various elements lay typically 10% from the measured ones, and within 25% four times in five, though small ones can be far off."}, "notes": ["The gradients are for atoms at rest. Vzz is the tensor's principal value of largest size. A coupling is the size of eQVzz/h, for the isotope's tabulated quadrupole moment Q (Stone, IAEA, INDC(NDS)-0833, 2021). A site's number counts its element's sites in the structure's order.", "Spin–orbit coupling is left out, which can move the gradients at and beside Sn. In our tests it moved some heavy elements' by next to nothing, and Bi's in Bi₂Se₃ by over half.", "The remaining notes are on the crystal's structure and ground state.", "The gap of a halide in r²SCAN+rVV10 is typically 25 to 35% too narrow, by our tests."], "structure": {"cell": {"a": 14.217, "b": 7.871, "c": 6.203, "beta": 92.76}, "sites": [["Mg", "2a", 0, 0, 0], ["Sn", "2d", 0, 0.5, 0.5], ["Sn", "4e", 0.25, 0.25, 0], ["Br", "4i", 0.3152, 0, 0.6866], ["Cl", "4i", 0.1485, 0, 0.2284], ["Cl", "8j", 0.072, 0.2318, 0.7716]], "relaxed_in": "r²SCAN+rVV10", "starting_structure": "a calculated one from the Alexandria database"}, "values": {"sites": {"Mg": {"Vzz_1e21_V_per_m2": -0.62, "asymmetry": 0.38, "isotope": "25Mg", "quadrupole_coupling_size_MHz": 2.97, "highest_NQR_line_MHz": 0.867}, "Sn1": {"Vzz_1e21_V_per_m2": -5.64, "asymmetry": 0.47}, "Sn2": {"Vzz_1e21_V_per_m2": 5.05, "asymmetry": 0.49}, "Br": {"Vzz_1e21_V_per_m2": 17.4, "asymmetry": 0.73, "isotope": "79Br", "quadrupole_coupling_size_MHz": 130, "highest_NQR_line_MHz": 70.3}, "Cl1": {"Vzz_1e21_V_per_m2": 3.79, "asymmetry": 0.77, "Vzz_axis": "at 48° to its shortest bond (to Mg)", "isotope": "35Cl", "quadrupole_coupling_size_MHz": 7.49, "highest_NQR_line_MHz": 4.1}, "Cl2": {"Vzz_1e21_V_per_m2": -8.63, "asymmetry": 0.42, "Vzz_axis": "at 79° to its shortest bond (to Mg)", "isotope": "35Cl", "quadrupole_coupling_size_MHz": 17.1, "highest_NQR_line_MHz": 8.77}}}, "ground_state": {"method": "r²SCAN+rVV10", "program": "dft", "energy_above_hull_meV_per_atom": 85, "magnetic_order": "none"}, "notes_on_the_results": {"notes": ["By Löwdin's projections, Cl1's p orbital along the axis of Vzz holds 1.80 electrons, and the two across it 1.86 each on average; Cl2's p orbital along the axis of Vzz holds 1.95 electrons, and the two across it 1.80 each on average. These counts move charge from anions to cations, so they compare only between sites with like neighbours, and to about 0.03 electron. In our tests an imbalance of under 0.2 electron followed the gradient poorly."]}, "run_times": {"this_property": ["r²SCAN+rVV10 single point with electric field gradients (12 atoms, 120 k-points): 15 s on 16 vCPUs (Intel Xeon).", "r²SCAN+rVV10 single point (12 atoms, 120 k-points): 22 s on 16 vCPUs (Intel Xeon).", "Together these used 9.9 vCPU-minutes."]}}